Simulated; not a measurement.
{"formula": "CaY3Ir8", "space_group": "R3m", "property": "orbital make-up of the electronic states", "method": {"name": "r²SCAN, with Löwdin's projections of the states", "program": "our DFT code", "known_error": "In our tests on 61 crystals, our DFT code and VASP agreed within 0.05 eV on a centre and 1 point on a share nine times in ten, but another choice of orbitals often changes a share by 10 to 60% of itself, and typically moves a centre by 0.1 eV, or by 0.3 for an early metal's d and 0.7 for a metal's p."}, "notes": ["Our DFT code projects the states on free atoms' orbitals, made orthogonal by Löwdin's method, and our own script averages over energy, so counts and shares are approximate.", "A shell's centre is the mean energy of the middle 80% of its filled states, over all its element's atoms, and its marks are the means around their 10% and 90% points. Its count includes its share of the bonds, so a formally empty shell has one too.", "Energies are from the Fermi level, and states are counted down to −12 eV, or −17 for Y 4d. A shell may have gaps between its marks, so its centre is a mean and needn't be a level. Weight in a distant band can pull a mark far out, and the centre too.", "Densities of states are of both spins, and are converged to about 5%, except beside narrow peaks and in dips. Those at the Fermi level are averaged over about 0.1 eV, so beside a steep edge they take in its tail.", "The rest of the states lies in shells that aren't named, such as most elements' outer s, or in no orbital, as between the atoms. Most metals' empty p shells aren't projected on, so their neighbours' counts and shares take in part of that weight.", "The empty d shell of Ca is projected on for the shares, and not for the counts.", "The d shells of Ca and Y are wide enough to take in part of the neighbours' states, so their weight in the filled states and at the Fermi level can be too high.", "These states are calculated without spin–orbit coupling, which would split Ir 5d."], "values": {"filled_shells": {"Y 4d": {"electrons_per_atom": 2.1, "centre_eV": -2.94, "lower_mark_eV": -5.5, "upper_mark_eV": -0.9}, "Ir 5d": {"electrons_per_atom": 8.0, "centre_eV": -2.95, "lower_mark_eV": -5.2, "upper_mark_eV": -0.6}}, "states_at_the_fermi_level_per_eV_per_atom": 0.74, "mean_states_per_eV_per_atom_in_ranges_from_the_fermi_level": {"−1.5 to 0 eV": 1.05, "−0.3 to 0 eV": 1.08, "0 to 0.3 eV": 0.47, "0 to 1.5 eV": 0.63}, "shares_at_the_fermi_level_percent": {"Ir 5d": 80, "Y 4d": 12, "Ca 3d": 2, "the rest": 6}, "states_at_the_fermi_level_per_eV_per_atom_of_its_element": {"Ca 3d": 0.16, "Y 4d": 0.37, "Ir 5d": 0.88}}, "structure": {"cell": {"a": 5.328, "c": 26.112}, "sites": [["Ca", "3a", 0, 0, 0], ["Y", "3a", 0, 0, 0.1237], ["Y", "3a", 0, 0, 0.5009], ["Y", "3a", 0, 0, 0.6272], ["Ir", "3a", 0, 0, 0.3131], ["Ir", "3a", 0, 0, 0.8129], ["Ir", "9b", 0.1661, 0.8339, 0.3968], ["Ir", "9b", 0.1671, 0.8329, 0.8958]], "relaxed_in": "r²SCAN", "starting_structure": "a calculated one from the Alexandria database"}, "ground_state": {"method": "r²SCAN", "program": "our DFT code", "energy_above_hull_meV_per_atom": 0, "magnetic_order": "none"}, "notes_on_the_results": {"notes": ["Within 1.5 eV of the Fermi level the density of states, per eV and atom and averaged over about 0.1 eV, is highest (1.53) at −0.90 eV. Within 1.5 eV of the Fermi level it is lowest (0.38) at +0.25 eV."]}, "run_times": {"this_property": ["Our DFT code, r²SCAN single point with density of states, 2 runs (12 atoms, 8×8×8 k-mesh, 15×15×15 k-mesh for the density of states): 81 to 88 s each on 16 vCPUs (AMD EPYC).", "Of these, the runs added for the analysis of the shells (methods run: r²SCAN) used 22 vCPU-minutes.", "Of these, the runs added for the analysis of the Fermi level (methods run: r²SCAN) used 23 vCPU-minutes.", "A calculation may also rest on runs that weren't added for it."]}}